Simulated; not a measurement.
{"formula": "BiTaO4", "space_group": "P-1", "property": "vacancy", "of": {"defect": "Bi vacancy", "site": ["Bi", "2i", 0.2678, 0.1187, 0.8789], "charge": 0}, "method": {"name": "r²SCAN supercell, relaxed in a fixed cell", "program": "dft", "known_error": "In 25 pure metals the vacancy's energy was 0.3 eV from the measured one on average and up to 1.1 eV off, and five vacancies other than O's in compounds with a gap were 0.2 to 1.1 eV too low; no alloy or metallic compound was checked, and of magnetic compounds only two oxides, whose O vacancies were 0.3 and 0.9 eV too high."}, "notes": ["It is in a supercell of 96 atoms that repeats every 10.9 Å.", "In the compound the chemical potential of Bi is at most its element's, and wherever it is lower, the vacancy costs less by as much.", "Only the neutral defect was calculated, though in a crystal with a gap a charged one may cost less.", "An element's sites are numbered in the order in which the structure lists them.", "The values leave out spin–orbit coupling.", "The remaining notes are on the crystal's structure and ground state.", "A real form can lie above another if it is made at high pressure or temperature. DFT can also misrank two forms, as r²SCAN puts rutile above anatase, and hcp Co above bcc.", "With spin–orbit coupling a gap in r²SCAN is usually too narrow, so it needn't be nearer the real one than the gap without."], "caution": "Some of these results are doubtful; see the notes after them.", "values": {"formation_energy_with_its_atom_put_in_its_element_eV": 6.3, "the_same_with_no_atom_moved_eV": 8.73, "element_as": "rhombohedral Bi (space group R-3m)", "change_of_net_moment_muB": 1.0}, "structure": {"cell": {"a": 5.59, "b": 7.694, "c": 7.805, "alpha": 102.68, "beta": 90.16, "gamma": 93.5}, "sites": [["Bi", "2i", 0.2136, 0.1664, 0.384], ["Bi", "2i", 0.2678, 0.1187, 0.8789], ["Ta", "2i", 0.2585, 0.675, 0.3097], ["Ta", "2i", 0.2752, 0.6568, 0.8083], ["O", "2i", 0.0449, 0.8479, 0.8551], ["O", "2i", 0.0629, 0.8928, 0.3271], ["O", "2i", 0.0575, 0.4556, 0.781], ["O", "2i", 0.2075, 0.6705, 0.5493], ["O", "2i", 0.3408, 0.6838, 0.0531], ["O", "2i", 0.4253, 0.4522, 0.2705], ["O", "2i", 0.4559, 0.1662, 0.6359], ["O", "2i", 0.4893, 0.1058, 0.1783]], "relaxed_in": "r²SCAN", "starting_structure": "a calculated one from the Materials Project"}, "ground_state": {"method": "r²SCAN", "program": "dft", "energy_above_hull_meV_per_atom": 9, "magnetic_order": "none"}, "notes_on_the_results": {"notes": ["Of the sites that DFT relaxed, the cheapest is Bi2.", "Relaxing moves the nearest atoms: 6 O by between 0.59 Å inwards and 0.26 Å outwards. The distances that shorten by 0.4 Å or more, to under 3.6 Å, are 1 O–O from 2.83 to 1.32 Å, 1 O–Ta from 3.83 to 3.18 Å, 1 O–O from 3.18 to 2.77 Å, 1 O–O from 3.51 to 3.04 Å and 1 O–O from 3.89 to 3.46 Å.", "The crystal's gap in r²SCAN is 3.39 eV, and the vacancy leaves 1.0 empty states in it, about 1.4 eV above the valence band. Its filled levels lie up to about 0.2 eV above the valence band.", "Many real oxides, nitrides and halides trap a hole on one or two anions beside a cation's vacancy, and a functional without exact exchange tends to spread it. So such a vacancy's empty levels may lie much deeper in the gap, and nothing here shows that it is a shallow acceptor.", "One Bi lies 7.8 Å away, about as far as the supercell reaches, yet its bond to one O, which is 5.6 Å from the defect, goes from 2.67 to 2.51 Å. So the distortion may be that of the defect and its copies together, and a lone one's may differ. A learned potential (PET-OMat) gave DFT its first guesses. It also pushed the atoms around this vacancy to look for other minima, and the lowest that it reached in that way led DFT to the form that counts. Such a search can miss a still lower one. 16 further starting structures for DFT had a new bond between two of the vacancy's anions, or one anion moved into the empty site. Those gave no clearly lower form. Also relaxed: Bi2 from a starting structure with bonded anions, 0.27 eV higher (its largest move is O's 1.15 Å and its shortest new contact is O–O at 1.33 Å); Bi2 from a starting structure with bonded anions, 0.32 eV higher (its largest move is O's 1.64 Å and its shortest new contact is O–O at 1.33 Å); Bi2 from its first guess, 0.44 eV higher (its largest move is O's 0.56 Å and its shortest new contact is Bi–O at 2.17 Å); Bi1 from a starting structure with an anion in the empty site, 0.60 eV higher; Bi1 from a starting structure with an anion in the empty site, 0.63 eV higher; Bi2 from a starting structure with an anion in the empty site, 0.63 eV higher; Bi1 from a starting structure with bonded anions, 0.65 eV higher; Bi1 from its first guess, 0.75 eV higher; Bi1 from a starting structure with bonded anions, 0.78 eV higher; Bi1 from a starting structure with bonded anions, 0.80 eV higher; Bi1 from a starting structure with bonded anions, 0.88 eV higher; Bi2 from a starting structure with bonded anions, 0.89 eV higher; and 3 more.", "The remaining notes are on the crystal's structure and ground state.", "The crystal lies 9 meV per atom above another structure of this formula, a measured one (COD 1532721) in space group Pnna.", "Without spin–orbit coupling, a wide gap in r²SCAN of an oxide of Bi is typically within about 10% of the measured edge of absorption."]}, "run_times": {"this_property": ["The learned potential PET-OMat, relaxations of a supercell with a vacancy (95 atoms, 2 defect positions): 2.7 min on 16 vCPUs (AMD EPYC).", "r²SCAN relaxation in a fixed cell, 23 runs (4 k-points): from 47 s (95 atoms, 9 steps) to 2.7 min (95 atoms, 10 steps) on 16 vCPUs, summing to 33 min.", "r²SCAN single point, 30 runs: from 9 s (24 atoms, 48 k-points) to 1.9 min (95 atoms, 12 k-points, spin-polarised) on 16 vCPUs, summing to 21 min.", "r²SCAN single point (24 atoms, 16 k-points): 11 s on 4 vCPUs (AMD EPYC).", "r²SCAN relaxation in a fixed cell, 15 runs (95 atoms, 4 k-points): from 56 s (12 steps) to 2.1 min (19 steps) on 16 vCPUs (AMD EPYC), summing to 22 min.", "r²SCAN single point, 16 runs (95 atoms, 4 k-points, spin-polarised): 30 to 48 s each on 16 vCPUs (AMD EPYC), summing to 9.6 min.", "Together these used 24 vCPU-hours.", "Its runs, timed or not, include those on the perfect crystal, but not any shared ones behind its element's energy."]}}